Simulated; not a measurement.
{"formula": "Y3Mg3Au2Ga", "space_group": "P-62m", "property": "orbital make-up of the electronic states", "method": {"name": "r²SCAN, with Löwdin's projections of the states", "program": "our DFT code", "known_error": "In our tests on 61 crystals, our DFT code and VASP agreed within 0.05 eV on a centre and 1 point on a share nine times in ten, but another choice of orbitals often changes a share by 10 to 60% of itself, and typically moves a centre by 0.1 eV, or by 0.3 for an early metal's d and 0.7 for a metal's p."}, "notes": ["Our DFT code projects the states on free atoms' orbitals, made orthogonal by Löwdin's method, and our own script averages over energy, so counts and shares are approximate.", "A shell's centre is the mean energy of the middle 80% of its filled states, over all its element's atoms, and its marks are the means around their 10% and 90% points. Its count includes its share of the bonds, so a formally empty shell has one too.", "Energies are from the Fermi level, and states are counted down to −12 eV, or −17 for Y 4d, Ga 4s and Ga 4p. A shell may have gaps between its marks, so its centre is a mean and needn't be a level. Weight in a distant band can pull a mark far out, and the centre too.", "Densities of states are of both spins, and are converged to about 5%, except beside narrow peaks and in dips. Those at the Fermi level are averaged over about 0.1 eV, so beside a steep edge they take in its tail.", "The rest of the states lies in shells that aren't named, such as most elements' outer s, or in no orbital, as between the atoms. Most metals' empty p shells aren't projected on, so their neighbours' counts and shares take in part of that weight.", "The d shell of Y is wide enough to take in part of the neighbours' states, so its weight in the filled states and at the Fermi level can be too high.", "These states are calculated without spin–orbit coupling, which would split Au 5d."], "structure": {"cell": {"a": 7.582, "c": 4.1}, "sites": [["Y", "3f", 0.413, 0, 0], ["Mg", "3g", 0.7551, 0, 0.5], ["Au", "2d", "1/3", "2/3", 0.5], ["Ga", "1a", 0, 0, 0]], "relaxed_in": "r²SCAN", "starting_structure": "a calculated one from the Open Quantum Materials Database"}, "values": {"filled_shells": {"Y 4d": {"electrons_per_atom": 2.2, "centre_eV": -1.99, "lower_mark_eV": -5.3, "upper_mark_eV": -0.3}, "Au 5d": {"electrons_per_atom": 9.6, "centre_eV": -5.08, "lower_mark_eV": -5.4, "upper_mark_eV": -4.7}, "Ga 4s": {"electrons_per_atom": 1.5, "centre_eV": -6.5, "lower_mark_eV": -7.9, "upper_mark_eV": -2.6}, "Ga 4p": {"electrons_per_atom": 3.4, "centre_eV": -2.09, "lower_mark_eV": -4.3, "upper_mark_eV": -0.4}}, "states_at_the_fermi_level_per_eV_per_atom": 0.66, "mean_states_per_eV_per_atom_in_ranges_from_the_fermi_level": {"−1.5 to 0 eV": 0.57, "−0.3 to 0 eV": 0.57, "0 to 0.3 eV": 0.67, "0 to 1.5 eV": 0.61}, "shares_at_the_fermi_level_percent": {"Y 4d": 53, "Ga 4p": 13, "Au 5d": 2, "the rest": 32}, "states_at_the_fermi_level_per_eV_per_atom_of_its_element": {"Y 4d": 1.05, "Au 5d": 0.06, "Ga 4s": 0.015, "Ga 4p": 0.78}}, "ground_state": {"method": "r²SCAN", "program": "our DFT code", "energy_above_hull_meV_per_atom": 46, "magnetic_order": "none"}, "notes_on_the_results": {"notes": ["Within 1.5 eV of the Fermi level the density of states, per eV and atom and averaged over about 0.1 eV, is highest (0.91) at −0.45 eV. It stays above half of that from −0.83 to +0.33 eV. Within 1.5 eV of the Fermi level it is lowest (0.27) at +0.50 eV."]}, "run_times": {"this_property": ["Our DFT code, r²SCAN single point with density of states (9 atoms, 324 k-points, 1,600-point k-mesh for the density of states): 25 s on 16 vCPUs (AMD EPYC)."]}}